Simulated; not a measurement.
{"formula": "Sr2Au2Sn", "space_group": "C2/c", "property": "electric field gradients and quadrupole couplings", "method": {"name": "r²SCAN", "program": "dft", "known_error": "These runs use's own PAW data, which differ from the ground state's."}, "notes": ["The gradients are for atoms at rest. Vzz is the tensor's principal value of largest size. A coupling is the size of eQVzz/h, for the isotope's tabulated quadrupole moment Q (Stone, IAEA, INDC(NDS)-0833, 2021).", "Spin–orbit coupling is left out, which can move the gradients at and beside Au and Sn. In our tests it moved some heavy elements' by next to nothing, and Bi's in Bi₂Se₃ by over half."], "caution": "Some of these results are doubtful; see the notes after them.", "values": {"sites": {"Sr": {"Vzz_1e21_V_per_m2": 3.12, "asymmetry": 0.45, "isotope": "87Sr", "quadrupole_coupling_size_MHz": 23.0, "highest_NQR_line_MHz": 3.77}, "Au": {"Vzz_1e21_V_per_m2": 40.5, "asymmetry": 0.31, "Vzz_axis": "at 90° to its shortest bond (to Au)", "isotope": "197Au", "quadrupole_coupling_size_MHz": 535, "highest_NQR_line_MHz": 272}, "Sn": {"Vzz_1e21_V_per_m2": 8.01, "asymmetry": 0.22}}}, "structure": {"cell": {"a": 10.811, "b": 6.014, "c": 8.672, "beta": 105.32}, "sites": [["Sr", "8f", 0.1504, 0.145, 0.1504], ["Au", "8f", 0.1372, 0.3674, 0.4909], ["Sn", "4e", 0, 0.6678, 0.25]], "relaxed_in": "r²SCAN", "starting_structure": "a calculated one from the Alexandria database"}, "ground_state": {"method": "r²SCAN", "program": "dft", "energy_above_hull_meV_per_atom": 21, "magnetic_order": "none"}, "notes_on_the_results": {"notes": ["By Löwdin's projections in the DFT code, Au's d orbitals hold 9.69 electrons, and dxy + dx²−y² − (dxz + dyz)/2 − dz² is +0.01, with z along the axis of Vzz. These counts move charge from anions to cations, so they compare only between sites with like neighbours, and to about 0.03 electron. A positive imbalance makes Vzz more positive, but uneven p orbitals, which aren't counted, often outweigh it.", "The gradient at Au is less sure than the known error says. Those of linear gold(I) were 11 to 38% too small, and those of square-planar gold(III) up to 1.9 mm/s off, most of all where the measured one is near zero.", "At Sr and Sn, a coarser mesh of k-points may change the gradient by up to a quarter, or by 0.04 × 10²¹ V/m² where it is small.", "The remaining notes are on the crystal's structure and ground state.", "Another structure of this formula, one from Alexandria in space group Immm, lies 8 meV per atom below the crystal."]}, "run_times": {"this_property": ["r²SCAN single point with electric field gradients (10 atoms, 1,568 k-points): 48 s on 16 vCPUs (Intel Xeon).", "r²SCAN single point with electric field gradients on a coarser k-mesh as a check (10 atoms, 726 k-points): 2.1 min on 4 vCPUs (Intel Xeon).", "r²SCAN single point (10 atoms, 320 k-points): 20 s on 16 vCPUs (Intel Xeon).", "Together these used 27 vCPU-minutes."]}}